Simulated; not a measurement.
{"formula": "MnPtPaO6", "space_group": "C2/c", "property": "refractive index and optical absorption", "method": {"name": "r²SCAN by independent particles, moved to HSE06's gap, without excitons, local fields, phonons or spin–orbit coupling", "program": "dft", "known_error": "We have no test on magnets, and in our tests on 54 other crystals with direct gaps over 1.2 eV, it missed the refractive index measured below the gap by 3% on average."}, "notes": ["HSE06 can hold up moments and open a false gap in a compound that is really a metal, as many with one d electron or a mixed valence are.", "The onsets share the error of HSE06's gap. In our tests on 44 magnetic insulators of 3d metals, HSE06 missed the measured gap, mostly an edge of absorption, by 0.7 eV on average, and was usually too wide.", "The remaining notes are on the crystal's structure and ground state.", "Few compounds of Pa have been made, so a missing competing phase is likelier than usual.", "r²SCAN can choose the wrong magnetic order, or give one to a crystal that really has none."], "caution": "The crystal's structure or ground state is in some doubt; see the notes after the results.", "structure": {"cell": {"a": 5.126, "b": 9.395, "c": 8.942, "beta": 90.94}, "sites": [["Mn", "4a", 0, 0, 0], ["Pt", "4e", 0, 0.3491, 0.25], ["Pa", "4e", 0, 0.6764, 0.25], ["O", "8f", 0.1525, 0.1876, 0.3728], ["O", "8f", 0.1758, 0.1462, 0.8789], ["O", "8f", 0.1839, 0.499, 0.3775]], "relaxed_in": "r²SCAN", "starting_structure": "a calculated one from the Alexandria database"}, "values": {"refractive_index_at_long_wavelengths": 2.58, "electronic_permittivity": 6.68, "refractive_index_at_589_nm": 2.98, "refractive_index_at_589_nm_by_polarisation": {"at 36° from a": 2.76, "at 37° from c": 3.08, "along b": 3.11}, "birefringence_at_long_wavelengths": 0.138, "birefringence_at_589_nm": 0.352, "abbe_number": null, "onset_of_direct_absorption_at_1_per_μm_eV": 2.26, "onset_above_band_gap_eV": 0.32, "onset_of_direct_absorption_at_10_per_μm_eV": 2.31, "direct_absorption_at_589_nm_per_μm": 0, "efficiency_of_an_ideal_solar_cell_0.5_μm_thick_by_direct_absorption_percent": 14.2}, "ground_state": {"method": "r²SCAN", "program": "dft", "energy_above_hull_meV_per_atom": 189, "magnetic_order": "antiferromagnetic"}, "notes_on_the_results": {"notes": ["Every transition is moved up by 1.45 eV, which makes the least direct gap 2.26 eV, as in HSE06. The band gap in HSE06 is 1.94 eV, and without phonons nothing is absorbed between the two.", "The transition across r²SCAN's least direct gap is weak: its Kane energy 2|p|²/m is 0.08 eV, as a mean over polarisations. No transition at that point up to 3.0 eV higher has a mean Kane energy of 1 eV. But absorption is strong just above that gap, so the transition across the least direct gap doesn't describe the edge.", "Some polarisation reaches 1 per μm at 2.26 eV, and at 2.35 eV all of them do, a spread of 0.09 eV. The first polarisation lies along b and the last at 19° from a, 90° apart.", "Up to 9 eV, the mean ε₂, smoothed by 0.1 eV, has peaks of 4.6 at 2.5 eV and 7.3 at 5.7 eV.", "The mean index doesn't rise from 656 nm to 486, where it is 2.83 and 2.70, so it has no Abbe number.", "Sunlight (AM1.5G) offers 15.9 mA/cm² above the band gap of 1.94 eV, of which a film 500 nm thick on a mirror, with no reflection at its front, absorbs 9.5 by direct transitions. With only the radiative loss of a perfect absorber with that gap, a film's efficiency would be 14.2%. With so indirect a gap a real film also absorbs with a phonon's help, as silicon does, and could be far more efficient. That is as uncertain as the absorption near the edge.", "The shift exceeds the gap that it corrects, so the strength of the absorption near the edge is uncertain. Where that absorption is strong, the index is uncertain too, even at long wavelengths. In a magnet one shift for all transitions is crude, and those within an ion's own shell, which colour many such crystals, are missing. If p, d or f levels of Pt and Pa form a band edge, spin–orbit coupling mixes them, which can brighten a weak or forbidden transition, though not one that parity forbids, and can shrink the spread between polarisations. r²SCAN misplaces the f levels of Pa, so the transitions from or to them are unreliable.", "The remaining notes are on the crystal's structure and ground state.", "The crystal's relaxation began in space group P-31c with 18 atoms in the primitive cell, and didn't keep that symmetry.", "Against the structure on which the magnetic orders were first compared, the lowest one's relaxation strains the crystal by up to 3.2% and shifts atoms by up to 0.19 Å.", "The ground state's band edges weren't searched for again with spin–orbit coupling, so its gap with that may be too wide.", "Without a U, the gap in r²SCAN of a compound with moments on an open d shell can be several times too narrow."]}, "run_times": {"this_property": ["HSE06 single point with band energies (36 atoms, 16 k-points, bands at 6 k-points, spin-polarised): 21 min on 16 vCPUs (Intel Xeon).", "r²SCAN single point with independent-particle optics, 2 runs (36 atoms, 384 k-points, spin-polarised): 7.6 min (1 k-point for the optics, 133 empty bands) and 96 min (186 empty bands, k·p interpolation between the k-points) on 16 vCPUs (Intel Xeon).", "Together these used 33 vCPU-hours."]}}